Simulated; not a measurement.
{"formula": "TiRuSi", "space_group": "Ima2", "property": "surface energy and work function", "of": {"face": "(0 1 1)", "terminations": ["2 Ru, with 2 Si at 0.47 Å and Ti at 0.81 Å beneath it as cut", "Si, with Ti2Ru2 at 0.11 Å beneath it as cut"]}, "method": {"name": "r²SCAN on a slab", "program": "dft", "known_error": "In our r²SCAN tests, work functions were 0.2 eV too low on average and up to 0.7 (37 faces of 16 crystals), and five elements' mean surface energies within 21% of measurement; compounds' are untested."}, "notes": ["The surface stress is rough: in our test on one face of a metal, it went from 0.8 to 1.9 N/m with the mesh and the thickness.", "The cut breaks 17.6 Ti–Ru (2.71 to 3.23 Å), 13.2 Ru–Si (2.45 to 2.46 Å), 13.2 Ti–Si (2.61 to 2.87 Å), 8.8 Ru–Ru (2.83 Å) and 6.6 Ti–Ti (3.28 to 3.34 Å) bonds per nm², for the two new faces together.", "The slab's two sides differ, so its energy and stress are their means, and any pair of numbers is in the order of the terminations.", "The slab is bare and stoichiometric. A learned potential (PET-OMat) chose its cut and starting positions, from which r²SCAN relaxed it, with its middle held. A reconstruction may have been missed, and no other thickness was tried."], "caution": "The crystal's structure or ground state is in some doubt; see the notes after the results.", "values": {"mean_surface_energy_J_per_m2": 2.69, "work_function_eV": [4.29, 4.3], "mean_tensile_surface_stress_averaged_over_directions_N_per_m": 2.5, "outer_atoms_move_out_from_slab_middle_A": [{"Ru": -0.21}, {"Si": -0.01}]}, "structure": {"cell": {"a": 7.056, "b": 11.141, "c": 6.458}, "sites": [["Ti", "4b", 0.25, 0.004, 0], ["Ti", "4b", 0.25, 0.2238, 0.3526], ["Ti", "4b", 0.25, 0.6954, 0.8797], ["Ru", "4a", 0, 0, 0.3294], ["Ru", "8c", 0.035, 0.6263, 0.2071], ["Si", "4b", 0.25, 0.031, 0.5902], ["Si", "8c", 0.0072, 0.6675, 0.5786]], "relaxed_in": "r²SCAN", "starting_structure": "a measured one from the Crystallography Open Database", "slab": {"atoms": 36, "thickness_A": 11.2, "surface_cell": {"a": 7.06, "b": 7.34, "gamma": 118.7}}}, "ground_state": {"method": "r²SCAN", "program": "dft", "energy_above_hull_meV_per_atom": 0, "magnetic_order": "none"}, "notes_on_the_results": {"notes": ["Another cut of this face gives 2.72 J/m², as the mean of its two sides.", "The remaining notes are on the crystal's structure and ground state.", "Learned potentials relaxed some other structures of this formula and put them higher, and DFT didn't calculate them, so one may still be lower."]}, "run_times": {"this_property": ["The learned potential PET-OMat, first guess at the structure, which DFT may not use (18 atoms): 11 s on 4 vCPUs (AMD EPYC).", "The learned potential PET-OMat, screening and relaxations of candidate slabs, 4 runs (at most 112 atoms): from 1.9 min (1 face) to 4.1 min (13 faces) on 16 vCPUs, summing to 11 min.", "r²SCAN relaxation in a fixed cell, 5 runs (cell with vacuum): from 48 s (36 atoms, 36 k-points, 6 steps) to 2.2 min (72 atoms, 18 k-points, 7 steps) on 16 vCPUs (AMD EPYC), summing to 7.5 min.", "r²SCAN single point, 7 runs: from 40 s (36 atoms, 64 k-points, cell with vacuum) to 4.0 min (36 atoms, 495 k-points) on 16 vCPUs (AMD EPYC), summing to 13 min.", "r²SCAN single point, 2 runs (18 atoms): 4.7 min (792 k-points) and 10 min (896 k-points) on 4 vCPUs (AMD EPYC).", "Together these used 9.4 vCPU-hours.", "These runs were for 5 cuts of its faces together."]}}